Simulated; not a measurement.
{"formula": "MgB4", "space_group": "Pnma", "property": "orbital make-up of the electronic states", "method": {"name": "r²SCAN, with Löwdin's projections of the states", "program": "our DFT code", "known_error": "In our tests on 61 crystals, our DFT code and VASP agreed within 0.05 eV on a centre and 1 point on a share nine times in ten, but another choice of orbitals often changes a share by 10 to 60% of itself, and typically moves a centre by 0.1 eV, or by 0.3 for an early metal's d and 0.7 for a metal's p."}, "notes": ["Our DFT code projects the states on free atoms' orbitals, made orthogonal by Löwdin's method, and our own script averages over energy, so counts and shares are approximate.", "A shell's centre is the mean energy of the middle 80% of its filled states, over all its element's atoms, and its marks are the means around their 10% and 90% points. Its count includes its share of the bonds, so a formally empty shell has one too.", "Energies are from the valence-band top, and states are counted down to −17 eV. A shell may have gaps between its marks, so its centre is a mean and needn't be a level. Weight in a distant band can pull a mark far out, and the centre too.", "The shares of the highest filled and the lowest empty state are means over any states that are degenerate with them. Those within 0.3 eV can differ, since a flatter band nearby can outweigh that state.", "The rest of the states lies in shells that aren't named, such as most elements' outer s, or in no orbital, as between the atoms. Most metals' empty p shells aren't projected on, so their neighbours' counts and shares take in part of that weight."], "caution": "The crystal's structure or ground state is in some doubt; see the notes after the results.", "structure": {"cell": {"a": 5.483, "b": 4.38, "c": 7.398}, "sites": [["Mg", "4c", 0.043, 0.25, 0.1386], ["B", "4c", 0.0521, 0.25, 0.6478], ["B", "4c", 0.2214, 0.25, 0.8477], ["B", "8d", 0.1328, 0.0581, 0.4372]], "relaxed_in": "r²SCAN", "starting_structure": "a measured one from the Crystallography Open Database"}, "values": {"filled_shells": {"B 2p": {"electrons_per_atom": 2.7, "centre_eV": -5.89, "lower_mark_eV": -11.9, "upper_mark_eV": -2.3}}, "shares_within_0.3_eV_of_the_valence_band_top_percent": {"B 2p": 88, "the rest": 12}, "shares_within_0.3_eV_of_the_conduction_band_bottom_percent": {"B 2p": 68, "the rest": 32}, "shares_of_the_highest_filled_state_percent": {"B 2p": 89, "the rest": 11}, "shares_of_the_lowest_empty_state_percent": {"B 2p": 69, "the rest": 31}}, "ground_state": {"method": "r²SCAN", "program": "our DFT code", "energy_above_hull_meV_per_atom": 0, "magnetic_order": "none"}, "notes_on_the_results": {"notes": ["The remaining notes are on the crystal's structure and ground state.", "In r²SCAN, a gap as narrow as this crystal's is often half the real one, or less."]}, "run_times": {"this_property": ["Our DFT code, r²SCAN single point with density of states (20 atoms, 168 k-points, 1,040-point k-mesh for the density of states): 11 s on 16 vCPUs (AMD EPYC)."]}}